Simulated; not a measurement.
{"formula": "KCrO2", "space_group": "P6_3/mmc", "property": "orbital make-up of the electronic states", "method": {"name": "r²SCAN+U (U = 1 eV on Cr), with Löwdin's projections of the states", "program": "our DFT code", "known_error": "In our tests on eleven compounds of Cr to Ni, VASP's U, which acts on other orbitals than our DFT code's, gave the d states 1 to 9 points more of the valence edge, in one made the lowest empty state another band's, and moved the d states' centre up by up to 0.4 eV and the anion's p down by up to 0.6 in the five where those were compared, while another choice of orbitals often changes a share by 10 to 60% of itself."}, "notes": ["Our DFT code projects the states on free atoms' orbitals, made orthogonal by Löwdin's method, and our own script averages over energy, so counts and shares are approximate.", "A shell's centre is the mean energy of the middle 80% of its filled states, over all its element's atoms, and its marks are the means around their 10% and 90% points. Its count includes its share of the bonds, so a formally empty shell has one too.", "What a shell has below the lowest energy that is counted, as in the 2s bands of N, O and F, is left out, so its count can be short.", "Energies are from the valence-band top, and states are counted down to −12 eV, or −17 for K 3p. A shell may have gaps between its marks, so its centre is a mean and needn't be a level. Weight in a distant band can pull a mark far out, and the centre too.", "The U lowers the filled states of the shell that it acts on and raises the empty ones, so these figures depend on its size.", "The shares of the highest filled and the lowest empty state are means over any states that are degenerate with them. Those within 0.3 eV can differ, since a flatter band nearby can outweigh that state.", "The rest of the states lies in shells that aren't named, such as most elements' outer s, or in no orbital, as between the atoms. Most metals' empty p shells aren't projected on, so their neighbours' counts and shares take in part of that weight.", "The remaining notes are on the crystal's structure and ground state.", "In our tests on oxides, the gap in r²SCAN with a U missed measured ones by 0.5 eV on average, and was about as often too wide as too narrow.", "r²SCAN+U can choose the wrong magnetic order, or give one to a crystal that really has none."], "caution": "The crystal's structure or ground state is in some doubt; see the notes after the results.", "structure": {"cell": {"a": 3.048, "c": 11.91}, "sites": [["K", "2c", "1/3", "2/3", 0.25], ["Cr", "2a", 0, 0, 0], ["O", "4f", "1/3", "2/3", 0.5858]], "relaxed_in": "r²SCAN+U (U = 1 eV on Cr)", "starting_structure": "a calculated one from the Materials Project"}, "values": {"filled_shells": {"K 3p": {"electrons_per_atom": 5.9, "centre_eV": -13.63, "lower_mark_eV": -14.6, "upper_mark_eV": -13.2}, "Cr 3d": {"electrons_per_atom": 4.1, "centre_eV": -2.0, "lower_mark_eV": -4.7, "upper_mark_eV": -0.2}, "O 2p": {"electrons_per_atom": 5.1, "centre_eV": -3.04, "lower_mark_eV": -4.6, "upper_mark_eV": -1.1}}, "shares_within_0.3_eV_of_the_valence_band_top_percent": {"Cr 3d": 62, "O 2p": 34, "the rest": 4}, "shares_within_0.3_eV_of_the_conduction_band_bottom_percent": {"Cr 3d": 74, "O 2p": 16, "the rest": 10}, "shares_of_the_highest_filled_state_percent": {"Cr 3d": 59, "O 2p": 38, "the rest": 4}, "shares_of_the_lowest_empty_state_percent": {"Cr 3d": 76, "O 2p": 11, "the rest": 13}}, "ground_state": {"method": "r²SCAN+U", "program": "our DFT code", "energy_above_hull_meV_per_atom": 0, "magnetic_order": "antiferromagnetic"}, "notes_on_the_results": {"notes": ["The highest energy at which K 3p holds most of the states is −12.94 eV, and the next band begins 7.30 eV above that.", "The remaining notes are on the crystal's structure and ground state.", "The lowest calculated mixture of competing phases rests on the fitted energy of Cr, with which that metal's compounds are usually off by 0.1 eV for each of its atoms, and seldom by over 0.3. Alloys and other metal-rich compounds of Cr are left out in r²SCAN+U, and one of them might lower the mixture."]}, "run_times": {"this_property": ["Our DFT code, r²SCAN+U single point with density of states (32 atoms, 60 k-points, 495-point k-mesh for the density of states, spin-polarised): 2.0 min on 16 vCPUs (AMD EPYC)."]}}